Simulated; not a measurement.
{"formula": "Rb3Mo2Cl9", "space_group": "P6_3/mmc", "property": "electric field gradients and quadrupole couplings", "method": {"name": "r²SCAN+U+rVV10 (U = 2.7 eV on Mo)", "program": "dft", "known_error": "In our tests on 74 crystals, none a known magnet or with a U, 83 quadrupole couplings lay typically 10% from the measured ones, but small ones can be far off, and in four salts with nearly degenerate d orbitals Fe's Mössbauer splittings were mostly 1.6 to 3 times too large."}, "notes": ["The gradients are for atoms at rest. Vzz is the tensor's principal value of largest size. A coupling is the size of eQVzz/h, for the isotope's tabulated quadrupole moment Q (Stone, IAEA, INDC(NDS)-0833, 2021). A site's number counts its element's sites in the structure's order.", "The gradients are those of the magnetic state, whose order, uneven filling of the orbitals or slight distortion can give a site a gradient or an asymmetry that the structure's symmetry forbids. Where it makes a site's atoms differ, the largest is given. An NQR line leaves out the hyperfine field of that order, which would split it.", "The remaining notes are on the crystal's structure and ground state.", "r²SCAN+U+rVV10 can choose the wrong magnetic order, or give one to a crystal that really has none."], "caution": "The crystal's structure or ground state is in some doubt; see the notes after the results.", "values": {"sites": {"Rb1": {"Vzz_1e21_V_per_m2": -1.65, "asymmetry": 0.0, "isotope": "87Rb", "quadrupole_coupling_size_MHz": 5.33, "highest_NQR_line_MHz": 2.66}, "Rb2": {"Vzz_1e21_V_per_m2": 1.93, "asymmetry": 0.0, "isotope": "87Rb", "quadrupole_coupling_size_MHz": 6.24, "highest_NQR_line_MHz": 3.12}, "Mo": {"Vzz_1e21_V_per_m2": -0.128, "asymmetry": 0.15, "isotope": "95Mo", "quadrupole_coupling_size_MHz": 0.068, "highest_NQR_line_MHz": 0.02}, "Cl1": {"Vzz_1e21_V_per_m2": -8.92, "asymmetry": 0.35, "Vzz_axis": "at right angles to c", "isotope": "35Cl", "quadrupole_coupling_size_MHz": 17.6, "highest_NQR_line_MHz": 8.99}, "Cl2": {"Vzz_1e21_V_per_m2": 11.1, "asymmetry": 0.0, "Vzz_axis": "towards a neighbouring Mo", "isotope": "35Cl", "quadrupole_coupling_size_MHz": 22.0, "highest_NQR_line_MHz": 11.0}}}, "structure": {"cell": {"a": 7.033, "c": 17.808}, "sites": [["Rb", "2b", 0, 0, 0.25], ["Rb", "4f", "1/3", "2/3", 0.0692], ["Mo", "4f", "1/3", "2/3", 0.6617], ["Cl", "6h", 0.5024, 1.0048, 0.25], ["Cl", "12k", 0.1689, 0.3378, 0.5875]], "relaxed_in": "r²SCAN+U+rVV10 (U = 2.7 eV on Mo)", "starting_structure": "a measured one from the Crystallography Open Database"}, "ground_state": {"method": "r²SCAN+U+rVV10", "program": "dft", "energy_above_hull_meV_per_atom": 0, "magnetic_order": "antiferromagnetic"}, "notes_on_the_results": {"notes": ["By Löwdin's projections, Cl1's p orbital along the axis of Vzz holds 1.94 electrons, and the two across it 1.78 each on average; Cl2's p orbital along the axis of Vzz holds 1.69 electrons, and the two across it 1.92 each on average. These counts move charge from anions to cations, so they compare only between sites with like neighbours, and to about 0.03 electron. In our tests such counts followed large changes of a gradient, but not always those of about 10%.", "The remaining notes are on the crystal's structure and ground state.", "The gap in r²SCAN+U+rVV10 may be too narrow, but a U on Mo or W can also open a gap in a crystal that is really a metal.", "A U works against bonds between atoms of Mo or W, and favours moments in their place: in our tests with r²SCAN, it removed the pairs of MoO₂'s measured structure, and took the real La₂Mo₂O₇ from 9 to 67 meV per atom above the hull. Here such atoms have moments and lie near enough to bond, so those moments, the structure and any gap may be false, and the crystal may seem more stable than it is."]}, "run_times": {"this_property": ["r²SCAN+U+rVV10 single point with electric field gradients (56 atoms, 36 k-points, spin-polarised): 1.9 min on 16 vCPUs (AMD EPYC).", "r²SCAN+U+rVV10 single point (56 atoms, 36 k-points, spin-polarised): 2.1 min on 16 vCPUs (AMD EPYC).", "Together these used 63 vCPU-minutes."]}}